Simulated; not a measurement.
{"formula": "BaSrAl2", "space_group": "Cmcm", "property": "one free layer's structure and bands, and the energy to peel it off the crystal", "method": {"name": "r²SCAN+rVV10", "program": "dft", "known_error": "In our tests its exfoliation energies lay within the wide scatter of measurements for three crystals and 35% under the one measurement for a fourth, and of gapless layers only graphene has been compared, whose work function it put 0.3 eV too low."}, "notes": ["The layer's values leave out spin–orbit coupling.", "The layer was relaxed with about 14 Å of vacuum between its images, keeping its symmetry, and wasn't tested for distortions or unstable vibrations. Its cell is converged to about 0.3% by its stress, with any steps made between relaxations in fixed cells.", "The space group and the ground state are the bulk crystal's, as are the sizes of the errors in the later notes, though their warnings about the method hold for the layer too."], "caution": "Some of these results are doubtful; see the notes after them.", "structure": {"free_layer": {"layer_group_in_its_standard_setting": "pmmn", "cell": {"a": 4.558, "b": 7.898, "gamma": 90.0}, "columns": ["element", "x", "y", "height_Å"], "atoms": [["Ba", 0.75, 0.25, -2.41], ["Ba", 0.25, 0.75, 2.41], ["Sr", 0.25, 0.75, -2.155], ["Sr", 0.75, 0.25, 2.155], ["Al", 0.25, 0.0833, -0.063], ["Al", 0.25, 0.4167, -0.063], ["Al", 0.75, 0.5833, 0.063], ["Al", 0.75, 0.9167, 0.063]], "relaxed_in": "r²SCAN+rVV10"}, "bulk_crystal": {"cell": {"a": 4.549, "b": 17.751, "c": 7.824}, "sites": [["Ba", "4c", 0, 0.11, 0.25], ["Sr", "4c", 0, 0.3758, 0.25], ["Al", "8f", 0, 0.2505, 0.5831]], "relaxed_in": "r²SCAN+rVV10", "starting_structure": "a calculated one from the Alexandria database"}}, "values": {"exfoliation_energy_meV_per_Å2": 39.0, "exfoliation_energy_meV_per_atom": 174, "exfoliation_energy_from_a_better_stacking_meV_per_Å2": 39.4, "layer_band_gap_eV": 0.0, "layer_states_at_fermi_level_per_eV_per_atom": 0.85, "layer_work_function_eV": 2.59, "layer_magnetic_order": "none", "layer_thickness_between_outermost_nuclei_Å": 4.82, "layer_strain_when_freed_percent": {"least": 0.2, "greatest": 0.9}, "layer_spacing_in_the_crystal_Å": 8.88, "shortest_contact_between_layers_Å": 4.74}, "ground_state": {"method": "r²SCAN+rVV10", "program": "dft", "energy_above_hull_meV_per_atom": 33, "magnetic_order": "none"}, "notes_on_the_results": {"notes": ["Those differ slightly, which adds to the error of any difference between the runs, and can by itself fail a check.", "By an estimate from runs of rigid layers, the crystal would gain 0.4 meV/Å² by sliding its layers to another stacking.", "The shortest contact between the crystal's layers is Ba–Sr, which may be partly a chemical bond, unlike those in the van der Waals crystals of our tests."]}, "run_times": {"this_property": ["r²SCAN+rVV10 single point, 23 runs (8 atoms, 672 k-points): 13 to 36 s each on 16 vCPUs, summing to 9.0 min.", "r²SCAN+rVV10 single point, 2 runs (8 atoms, 84 k-points, cell with vacuum): 46 to 48 s each on 4 vCPUs (AMD EPYC).", "r²SCAN+rVV10 relaxation in a fixed cell, 4 runs (8 atoms, 84 k-points, cell with vacuum): from 37 s (3 steps) to 59 s (4 steps) on 16 vCPUs (AMD EPYC), summing to 3.0 min.", "r²SCAN+rVV10 single point with band energies (8 atoms, 84 k-points, bands at 102 k-points, cell with vacuum): 22 s on 16 vCPUs (Intel Xeon).", "Together these used 3.4 vCPU-hours."]}}